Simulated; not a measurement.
{"formula": "CaAlF5", "space_group": "C2/c", "property": "dielectric response", "method": {"name": "r²SCAN perturbation theory, at 0 K", "program": "dft", "known_error": "In our tests against measurements, in r²SCAN, electronic permittivities of main-group and closed-shell compounds were typically 4% too high (65 crystals), and static ones under 20 were 4% off (85, mostly measured at room temperature)."}, "notes": ["The indices and the reflectance, at normal incidence, hold well below the gap and above the vibrations, and the polarisability is by Clausius and Mossotti's relation. A single permittivity is a mean over directions, and the single index and the reflectance follow from the mean electronic permittivity. The principal indices are listed lowest first, and the birefringence is their spread.", "Tensors have x along a and y in the plane of a and b, and a Born tensor is that of the atom at its site's listed position, with a row for each direction of the field. An element's sites are numbered in the structure's order.", "The listed frequencies are harmonic, at Γ and transverse, with each degenerate set given once. Stability away from Γ wasn't calculated.", "The remaining notes are on the crystal's structure and ground state.", "The gap of a halide in r²SCAN is typically 25 to 35% too narrow, by our tests."], "structure": {"cell": {"a": 8.722, "b": 6.311, "c": 7.324, "beta": 114.95}, "sites": [["Ca", "4e", 0, 0.4553, 0.25], ["Al", "4a", 0, 0, 0], ["F", "4e", 0, 0.0598, 0.25], ["F", "8f", 0.0123, 0.2836, 0.9725], ["F", "8f", 0.2219, 0.0188, 0.6139]], "relaxed_in": "r²SCAN", "starting_structure": "a measured one from the Crystallography Open Database"}, "values": {"static_permittivity": 5.69, "electronic_permittivity": 1.96, "ionic_permittivity": 3.73, "refractive_index": 1.4, "principal_refractive_indices": [1.397, 1.397, 1.402], "birefringence": 0.005, "reflectance_below_the_gap": 0.028, "electronic_polarisability_Å3_per_formula_unit": 5.27, "static_permittivity_tensor": [[4.76, 0, -0.82], [0, 6.05, 0], [-0.82, 0, 6.26]], "electronic_permittivity_tensor": [[1.95, 0, -0.01], [0, 1.95, 0], [-0.01, 0, 1.96]], "born_charges_e": [{"site": "Ca", "mean": 2.34, "tensor": [[2.39, 0, 0.01], [0, 2.27, 0], [0.02, 0, 2.35]]}, {"site": "Al", "mean": 2.94, "tensor": [[2.91, -0.09, 0], [-0.07, 2.96, 0.09], [-0.01, 0.09, 2.93]]}, {"site": "F1", "mean": -1.06, "tensor": [[-0.84, 0, 0.34], [0, -0.94, 0], [0.34, 0, -1.42]]}, {"site": "F2", "mean": -1.06, "tensor": [[-0.78, -0.05, 0.16], [-0.04, -1.38, 0.08], [0.16, 0.09, -1.03]]}, {"site": "F3", "mean": -1.04, "tensor": [[-1.46, -0.07, -0.33], [-0.06, -0.77, -0.01], [-0.33, -0.01, -0.9]]}], "infrared_active_frequencies_cm-1": [141, 154, 165, 197, 210, 239, 256, 262, 266, 300, 322, 369, 371, 420, 426, 529, 536, 576, 577, 678, 698], "permittivity_that_each_adds": [0.2, 0.37, 0.07, 0.37, 0.43, 0.02, 0.23, 0.34, 0.21, 0.01, 0.71, 0.18, 0.0, 0.0, 0.0, 0.1, 0.0, 0.0, 0.25, 0.23, 0.0], "other_optical_frequencies_cm-1": [47, 65, 76, 160, 201, 221, 238, 275, 297, 309, 325, 335, 359, 428, 450, 465, 594, 626], "highest_polar_longitudinal_frequency_cm-1": 800}, "ground_state": {"method": "r²SCAN", "program": "dft", "energy_above_hull_meV_per_atom": 5, "magnetic_order": "none"}, "notes_on_the_results": {"notes": ["Of the 3.73 that the ions add to the mean permittivity, 0.71 comes from the vibration at 322 cm⁻¹ (kinetic energy 61% F and 30% Al), 0.43 from that at 210 cm⁻¹ (77% F and 18% Ca) and 0.37 from that at 154 cm⁻¹ (74% F and 22% Ca). The lowest vibration that adds 0.1 or more is at 141 cm⁻¹ (78% F and 14% Ca), and adds 0.20. The polar vibrations' mean frequency, weighted by what each adds and taken over inverse squares, is 232 cm⁻¹.", "The lowest optical vibration's kinetic energy is 100% F, and the highest one's 50% Al and 50% F.", "The structure's symmetry forbids piezoelectricity."]}, "run_times": {"this_property": ["r²SCAN DFPT Γ-point phonons, permittivity and Born charges with their ground state (14 atoms, 60 k-points, 60-point k-mesh for the density and further k-points of its own for the field's response): 19 s on 16 vCPUs (AMD EPYC)."]}}